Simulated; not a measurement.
{"formula": "CaRuSn", "space_group": "P4/nmm", "property": "Bader charges", "method": {"name": "r²SCAN, with Bader's analysis of the density", "program": "our DFT code", "known_error": "In our tests on over 100 crystals, our DFT code's and VASP's mean charges of an element differed by 0.01 e in the median, and by about 0.3 e at most, in perchlorates, where our DFT code's match a calculation with all the electrons."}, "notes": ["A Bader charge is not an oxidation state: in a salt it's usually smaller, and in an alloy it also counts how the atoms share the space.", "Our own script averages the atoms' charges, and gives any maximum of the density on a bond between two like atoms of a non-metal or metalloid to those atoms.", "Electrons between the atoms, as in an electride, count as an atom's unless the density has a maximum there.", "The values leave out spin–orbit coupling."], "values": {"mean_charges_e": {"Ca": 1.37, "Ru": -0.88, "Sn": -0.49}, "mean_basin_volumes_Å3": {"Ca": 15.3, "Ru": 22.2, "Sn": 33.7}}, "structure": {"origin_choice": 2, "cell": {"a": 4.557, "c": 6.854}, "sites": [["Ca", "2c", 0.25, 0.25, 0.2971], ["Ru", "2a", 0.75, 0.25, 0], ["Sn", "2c", 0.25, 0.25, 0.8006]], "relaxed_in": "r²SCAN", "starting_structure": "a calculated one from the Alexandria database"}, "ground_state": {"method": "r²SCAN", "program": "our DFT code", "energy_above_hull_meV_per_atom": 49, "magnetic_order": "none"}, "run_times": {"this_property": ["Our DFT code, r²SCAN single point with Bader charges (6 atoms, 640 k-points): 14 s on 4 vCPUs (Intel Xeon)."]}}